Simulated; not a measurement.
{"formula": "Ba2AuInO4", "space_group": "P4/mmm", "property": "dielectric response", "method": {"name": "r²SCAN perturbation theory, at 0 K", "program": "dft", "known_error": "In our tests against measurements, in r²SCAN, electronic permittivities under 5, in transition metals' compounds, were typically 10% off (4 crystals), and static ones under 20 were 4% off (85, mostly measured at room temperature)."}, "notes": ["The indices and the reflectance, at normal incidence, hold well below the gap and above the vibrations, and the polarisability is by Clausius and Mossotti's relation. A single permittivity is a mean over directions, and the single index and the reflectance follow from the mean electronic permittivity. The principal indices are listed lowest first, and the birefringence is their spread.", "Tensors have x along a and y in the plane of a and b, and a Born tensor is that of the atom at its site's listed position, with a row for each direction of the field. An element's sites are numbered in the structure's order.", "The listed frequencies are harmonic, at Γ and transverse, with each degenerate set given once. Stability away from Γ wasn't calculated.", "The values leave out spin–orbit coupling.", "The remaining notes are on the crystal's structure and ground state.", "The gap of an oxide of Zn, Cd, In or tetravalent Sn in r²SCAN is often half the real one."], "caution": "Some of these results are doubtful; see the notes after them.", "values": {"static_permittivity": 19.4, "electronic_permittivity": 4.43, "ionic_permittivity": 14.9, "refractive_index": 2.1, "principal_refractive_indices": [2.058, 2.058, 2.196], "birefringence": 0.138, "reflectance_below_the_gap": 0.127, "electronic_polarisability_Å3_per_formula_unit": 18.8, "static_permittivity_tensor": [[21.6, 0, 0], [0, 21.6, 0], [0, 0, 14.9]], "electronic_permittivity_tensor": [[4.23, 0, 0], [0, 4.23, 0], [0, 0, 4.82]], "born_charges_e": [{"site": "Ba", "mean": 2.77, "tensor": [[2.89, 0, 0], [0, 2.89, 0], [0, 0, 2.52]]}, {"site": "Au", "mean": 0.19, "tensor": [[-1.08, 0, 0], [0, -1.08, 0], [0, 0, 2.74]]}, {"site": "In", "mean": 3.58, "tensor": [[3.39, 0, 0], [0, 3.39, 0], [0, 0, 3.97]]}, {"site": "O1", "mean": -2.47, "tensor": [[-2.85, 0, 0], [0, -2.34, 0], [0, 0, -2.22]]}, {"site": "O2", "mean": -2.19, "tensor": [[-1.45, 0, 0], [0, -1.45, 0], [0, 0, -3.66]]}], "infrared_active_frequencies_cm-1": [61, 109, 129, 149, 177, 227, 289, 582, 661], "permittivity_that_each_adds": [6.01, 0.81, 2.27, 0.45, 0.97, 2.08, 1.76, 0.35, 0.23], "other_optical_frequencies_cm-1": [71, 99, 138, 195, 653], "highest_polar_longitudinal_frequency_cm-1": 692}, "structure": {"cell": {"a": 4.158, "c": 8.535}, "sites": [["Ba", "2g", 0, 0, 0.2753], ["Au", "1c", 0.5, 0.5, 0], ["In", "1d", 0.5, 0.5, 0.5], ["O", "2e", 0, 0.5, 0.5], ["O", "2h", 0.5, 0.5, 0.2343]], "relaxed_in": "r²SCAN", "starting_structure": "a calculated one, made by putting other elements into a structure from the Materials Project or the Crystallography Open Database and relaxing it with the learned potential PET-OMat"}, "ground_state": {"method": "r²SCAN", "program": "dft", "energy_above_hull_meV_per_atom": 0, "magnetic_order": "none"}, "notes_on_the_results": {"notes": ["The k-mesh may be coarse for the vibrations. It wasn't refined further, since a small error in their forces would change the static permittivity by under 4%.", "Of the 14.9 that the ions add to the mean permittivity, 6.01 comes from the vibration at 61 cm⁻¹ (kinetic energy 61% Au and 32% Ba), 2.27 from that at 129 cm⁻¹ (50% In, 25% Ba and 21% O) and 2.08 from that at 227 cm⁻¹ (81% O and 18% In). The polar vibrations' mean frequency, weighted by what each adds and taken over inverse squares, is 88 cm⁻¹.", "The lowest optical vibration's kinetic energy is 61% Au and 32% Ba, and the highest one's 93% O.", "The structure's symmetry forbids piezoelectricity."]}, "run_times": {"this_property": ["r²SCAN DFPT Γ-point phonons, permittivity and Born charges with their ground state (8 atoms, 100 k-points, further k-points of its own for the field's response): 96 s on 4 vCPUs (Intel Xeon Platinum 8259CL)."]}}